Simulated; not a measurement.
{"series": "on Si(100)-(2×1), with one H on each dimer atom: CuL₂ binds at Si–H and loses L as HL", "what_changes": "the ligand L", "about": "These values are gathered from the members' own records, and the series may have further members that aren't given here. A pair of members is compared in the methods that have both. The methods disagree on it if two put it in opposite orders, each by more than any stated margin, and it's otherwise too close to tell if one is within that margin. Signs are counted likewise. A percentage is null where the mean size is within the margin. Agreement between methods doesn't show that they're right.", "quantities": [{"quantity": "the barrier from the lowest earlier minimum on the surface to the saddle, in eV", "methods_and_checks": [{"for": ["acac", "dmap"], "about": "Plane-wave PAW DFT on slabs in the DFT code, with no zero-point terms. A learned potential proposed the structures, r²SCAN+rVV10 converged them, and any other method is a single point on those. This sort of step hasn't been checked against measurements. Where 17 of our saddles' energies from the gas were set against experiments, mostly for small molecules on silicon and metals, r²SCAN+rVV10 was off by 0.38 eV on average (70% of their mean size), and too low in 16. On the same structures the error was 0.30 eV (55%) in rev-vdW-DF2, 0.28 eV (51%) in RPBE. RPBE has no dispersion term, so can put a state that dispersion binds, as it does a large adsorbed molecule, far too high. The methods' agreement is therefore also counted without it. A value “on a cluster” is a hybrid's on the slab, corrected to the named method on a cluster that is cut from it, and so isn't independent of that hybrid's."}, {"for": ["hfac"], "about": "Plane-wave PAW DFT on slabs in the DFT code, with no zero-point terms. A learned potential proposed the structures, r²SCAN+rVV10 converged them, and any other method is a single point on those. This sort of step hasn't been checked against measurements. Where 17 of our saddles' energies from the gas were set against experiments, mostly for small molecules on silicon and metals, r²SCAN+rVV10 was off by 0.38 eV on average (70% of their mean size), and too low in 16. On the same structures the error was 0.30 eV (55%) in rev-vdW-DF2, 0.28 eV (51%) in RPBE. RPBE has no dispersion term, so can put a state that dispersion binds, as it does a large adsorbed molecule, far too high. The methods' agreement is therefore also counted without it."}], "members": [{"member": "acac", "note": "Its own record lists a doubt.", "r²SCAN+rVV10": 1.24, "HSE06-D3(BJ)": 1.42, "rev-vdW-DF2": 1.09, "RPBE": 1.4, "ωB97M-V on a cluster": 1.61}, {"member": "dmap", "note": "Its own record lists a doubt. Its saddle is very loose, or another motion's.", "r²SCAN+rVV10": 0.58, "HSE06-D3(BJ)": 0.42, "rev-vdW-DF2": 0.54, "RPBE": 0.75, "ωB97M-V on a cluster": 0.62}, {"member": "hfac", "note": "Its own record lists a doubt.", "r²SCAN+rVV10": 1.2, "HSE06-D3(BJ)": 1.36, "rev-vdW-DF2": 1.0, "RPBE": 1.2}], "agreement": {"margin": 0.03, "all methods but RPBE and ωB97M-V on a cluster": {"on_each_member's_sign": {"agree": 3, "disagree": 0}, "on_each_pair's_order": {"agree": 3, "disagree": 0}}, "all methods": {"on_each_member's_sign": {"agree": 3, "disagree": 0}, "on_each_pair's_order": {"agree": 3, "disagree": 0}}, "HSE06-D3(BJ) against r²SCAN+rVV10": {"on_each_member's_sign": {"agree": 3, "disagree": 0}, "on_each_pair's_order": {"agree": 3, "disagree": 0}, "mean_difference": 0.06, "mean_absolute_difference_as_percent_of_the_mean_size": 16.6, "mean_absolute_difference_in_changes_between_members_as_percent_of_their_mean_size": 51.5}, "rev-vdW-DF2 against r²SCAN+rVV10": {"on_each_member's_sign": {"agree": 3, "disagree": 0}, "on_each_pair's_order": {"agree": 3, "disagree": 0}, "mean_difference": -0.13, "mean_absolute_difference_as_percent_of_the_mean_size": 12.9, "mean_absolute_difference_in_changes_between_members_as_percent_of_their_mean_size": 24.2}, "RPBE against r²SCAN+rVV10": {"on_each_member's_sign": {"agree": 3, "disagree": 0}, "on_each_pair's_order": {"agree": 3, "disagree": 0}, "mean_difference": 0.11, "mean_absolute_difference_as_percent_of_the_mean_size": 10.9, "mean_absolute_difference_in_changes_between_members_as_percent_of_their_mean_size": 25.8}, "ωB97M-V on a cluster against r²SCAN+rVV10": {"on_each_member's_sign": {"agree": 2, "disagree": 0}, "on_each_pair's_order": {"agree": 1, "disagree": 0}, "mean_difference": 0.205, "mean_absolute_difference_as_percent_of_the_mean_size": 22.5, "mean_absolute_difference_in_changes_between_members_as_percent_of_their_mean_size": 50.0}}}, {"quantity": "the largest rise on the whole way from the reactants to the products, any desorption included, in eV", "methods_and_checks": [{"for": ["acac", "dmap"], "about": "Plane-wave PAW DFT on slabs in the DFT code, with no zero-point terms. A learned potential proposed the structures, r²SCAN+rVV10 converged them, and any other method is a single point on those. This sort of step hasn't been checked against measurements. Where 17 of our saddles' energies from the gas were set against experiments, mostly for small molecules on silicon and metals, r²SCAN+rVV10 was off by 0.38 eV on average (70% of their mean size), and too low in 16. On the same structures the error was 0.30 eV (55%) in rev-vdW-DF2, 0.28 eV (51%) in RPBE. RPBE has no dispersion term, so can put a state that dispersion binds, as it does a large adsorbed molecule, far too high. The methods' agreement is therefore also counted without it. A value “on a cluster” is a hybrid's on the slab, corrected to the named method on a cluster that is cut from it, and so isn't independent of that hybrid's."}, {"for": ["hfac"], "about": "Plane-wave PAW DFT on slabs in the DFT code, with no zero-point terms. A learned potential proposed the structures, r²SCAN+rVV10 converged them, and any other method is a single point on those. This sort of step hasn't been checked against measurements. Where 17 of our saddles' energies from the gas were set against experiments, mostly for small molecules on silicon and metals, r²SCAN+rVV10 was off by 0.38 eV on average (70% of their mean size), and too low in 16. On the same structures the error was 0.30 eV (55%) in rev-vdW-DF2, 0.28 eV (51%) in RPBE. RPBE has no dispersion term, so can put a state that dispersion binds, as it does a large adsorbed molecule, far too high. The methods' agreement is therefore also counted without it."}], "members": [{"member": "acac", "note": "Its own record lists a doubt.", "r²SCAN+rVV10": 1.24, "HSE06-D3(BJ)": 1.42, "rev-vdW-DF2": 1.09, "RPBE": 1.86, "ωB97M-V on a cluster": 1.61}, {"member": "dmap", "note": "Its own record lists a doubt.", "r²SCAN+rVV10": 1.11, "HSE06-D3(BJ)": 1.12, "rev-vdW-DF2": 0.87, "RPBE": 1.24, "ωB97M-V on a cluster": 1.29}, {"member": "hfac", "note": "Its own record lists a doubt.", "r²SCAN+rVV10": 1.33, "HSE06-D3(BJ)": 1.36, "rev-vdW-DF2": 1.0, "RPBE": 1.81}], "agreement": {"margin": 0.03, "all methods but RPBE and ωB97M-V on a cluster": {"on_each_member's_sign": {"agree": 3, "disagree": 0}, "on_each_pair's_order": {"agree": 2, "disagree": 1}}, "all methods": {"on_each_member's_sign": {"agree": 3, "disagree": 0}, "on_each_pair's_order": {"agree": 2, "disagree": 1}}, "HSE06-D3(BJ) against r²SCAN+rVV10": {"on_each_member's_sign": {"agree": 3, "disagree": 0}, "on_each_pair's_order": {"agree": 2, "disagree": 1}, "mean_difference": 0.0733, "mean_absolute_difference_as_percent_of_the_mean_size": 6.0, "mean_absolute_difference_in_changes_between_members_as_percent_of_their_mean_size": 77.3}, "rev-vdW-DF2 against r²SCAN+rVV10": {"on_each_member's_sign": {"agree": 3, "disagree": 0}, "on_each_pair's_order": {"agree": 2, "disagree": 1}, "mean_difference": -0.24, "mean_absolute_difference_as_percent_of_the_mean_size": 19.6, "mean_absolute_difference_in_changes_between_members_as_percent_of_their_mean_size": 81.8}, "RPBE against r²SCAN+rVV10": {"on_each_member's_sign": {"agree": 3, "disagree": 0}, "on_each_pair's_order": {"agree": 2, "disagree": 1}, "mean_difference": 0.41, "mean_absolute_difference_as_percent_of_the_mean_size": 33.4, "mean_absolute_difference_in_changes_between_members_as_percent_of_their_mean_size": 222.7}, "ωB97M-V on a cluster against r²SCAN+rVV10": {"on_each_member's_sign": {"agree": 2, "disagree": 0}, "on_each_pair's_order": {"agree": 1, "disagree": 0}, "mean_difference": 0.275, "mean_absolute_difference_as_percent_of_the_mean_size": 23.4, "mean_absolute_difference_in_changes_between_members_as_percent_of_their_mean_size": 146.2}}}, {"quantity": "the saddle's energy from the gas, in eV", "methods_and_checks": [{"for": ["acac", "dmap"], "about": "Plane-wave PAW DFT on slabs in the DFT code, with no zero-point terms. A learned potential proposed the structures, r²SCAN+rVV10 converged them, and any other method is a single point on those. This sort of step hasn't been checked against measurements. Where 17 of our saddles' energies from the gas were set against experiments, mostly for small molecules on silicon and metals, r²SCAN+rVV10 was off by 0.38 eV on average (70% of their mean size), and too low in 16. On the same structures the error was 0.30 eV (55%) in rev-vdW-DF2, 0.28 eV (51%) in RPBE. RPBE has no dispersion term, so can put a state that dispersion binds, as it does a large adsorbed molecule, far too high. The methods' agreement is therefore also counted without it. A value “on a cluster” is a hybrid's on the slab, corrected to the named method on a cluster that is cut from it, and so isn't independent of that hybrid's."}, {"for": ["hfac"], "about": "Plane-wave PAW DFT on slabs in the DFT code, with no zero-point terms. A learned potential proposed the structures, r²SCAN+rVV10 converged them, and any other method is a single point on those. This sort of step hasn't been checked against measurements. Where 17 of our saddles' energies from the gas were set against experiments, mostly for small molecules on silicon and metals, r²SCAN+rVV10 was off by 0.38 eV on average (70% of their mean size), and too low in 16. On the same structures the error was 0.30 eV (55%) in rev-vdW-DF2, 0.28 eV (51%) in RPBE. RPBE has no dispersion term, so can put a state that dispersion binds, as it does a large adsorbed molecule, far too high. The methods' agreement is therefore also counted without it."}], "members": [{"member": "acac", "note": "Its own record lists a doubt.", "r²SCAN+rVV10": 0.56, "HSE06-D3(BJ)": 0.56, "rev-vdW-DF2": 0.42, "RPBE": 1.86, "ωB97M-V on a cluster": 0.8}, {"member": "dmap", "note": "Its own record lists a doubt. Its saddle is very loose, or another motion's.", "r²SCAN+rVV10": -0.08, "HSE06-D3(BJ)": -0.41, "rev-vdW-DF2": -0.12, "RPBE": 1.24, "ωB97M-V on a cluster": -0.17}, {"member": "hfac", "note": "Its own record lists a doubt.", "r²SCAN+rVV10": 0.34, "HSE06-D3(BJ)": 0.55, "rev-vdW-DF2": 0.27, "RPBE": 1.81}], "agreement": {"margin": 0.03, "all methods but RPBE and ωB97M-V on a cluster": {"on_each_member's_sign": {"agree": 3, "disagree": 0}, "on_each_pair's_order": {"agree": 2, "disagree": 0, "too_close_to_tell": 1}}, "all methods": {"on_each_member's_sign": {"agree": 2, "disagree": 1}, "on_each_pair's_order": {"agree": 2, "disagree": 0, "too_close_to_tell": 1}}, "HSE06-D3(BJ) against r²SCAN+rVV10": {"on_each_member's_sign": {"agree": 3, "disagree": 0}, "on_each_pair's_order": {"agree": 2, "disagree": 0, "too_close_to_tell": 1}, "mean_difference": -0.04, "mean_absolute_difference_as_percent_of_the_mean_size": 55.1, "mean_absolute_difference_in_changes_between_members_as_percent_of_their_mean_size": 84.4}, "rev-vdW-DF2 against r²SCAN+rVV10": {"on_each_member's_sign": {"agree": 3, "disagree": 0}, "on_each_pair's_order": {"agree": 3, "disagree": 0}, "mean_difference": -0.0833, "mean_absolute_difference_as_percent_of_the_mean_size": 25.5, "mean_absolute_difference_in_changes_between_members_as_percent_of_their_mean_size": 15.6}, "RPBE against r²SCAN+rVV10": {"on_each_member's_sign": {"agree": 2, "disagree": 1}, "on_each_pair's_order": {"agree": 3, "disagree": 0}, "mean_difference": 1.36, "mean_absolute_difference_as_percent_of_the_mean_size": 417.3, "mean_absolute_difference_in_changes_between_members_as_percent_of_their_mean_size": 26.6}, "ωB97M-V on a cluster against r²SCAN+rVV10": {"on_each_member's_sign": {"agree": 2, "disagree": 0}, "on_each_pair's_order": {"agree": 1, "disagree": 0}, "mean_difference": 0.075, "mean_absolute_difference_as_percent_of_the_mean_size": 51.6, "mean_absolute_difference_in_changes_between_members_as_percent_of_their_mean_size": 51.6}}}, {"quantity": "the adsorption energy, in eV", "methods_and_checks": [{"for": ["acac", "dmap"], "about": "Plane-wave PAW DFT on slabs in the DFT code, with no zero-point terms. A learned potential proposed the structures, r²SCAN+rVV10 converged them, and any other method is a single point on those. This sort of step hasn't been checked against measurements. Where 17 of our saddles' energies from the gas were set against experiments, mostly for small molecules on silicon and metals, r²SCAN+rVV10 was off by 0.38 eV on average (70% of their mean size), and too low in 16. On the same structures the error was 0.30 eV (55%) in rev-vdW-DF2, 0.28 eV (51%) in RPBE. RPBE has no dispersion term, so can put a state that dispersion binds, as it does a large adsorbed molecule, far too high. The methods' agreement is therefore also counted without it. A value “on a cluster” is a hybrid's on the slab, corrected to the named method on a cluster that is cut from it, and so isn't independent of that hybrid's."}, {"for": ["hfac"], "about": "Plane-wave PAW DFT on slabs in the DFT code, with no zero-point terms. A learned potential proposed the structures, r²SCAN+rVV10 converged them, and any other method is a single point on those. This sort of step hasn't been checked against measurements. Where 17 of our saddles' energies from the gas were set against experiments, mostly for small molecules on silicon and metals, r²SCAN+rVV10 was off by 0.38 eV on average (70% of their mean size), and too low in 16. On the same structures the error was 0.30 eV (55%) in rev-vdW-DF2, 0.28 eV (51%) in RPBE. RPBE has no dispersion term, so can put a state that dispersion binds, as it does a large adsorbed molecule, far too high. The methods' agreement is therefore also counted without it."}], "members": [{"member": "acac", "note": "Its own record lists a doubt.", "r²SCAN+rVV10": -0.68, "HSE06-D3(BJ)": -0.85, "rev-vdW-DF2": -0.67, "RPBE": 0.46, "ωB97M-V on a cluster": -0.81}, {"member": "dmap", "note": "Its own record lists a doubt.", "r²SCAN+rVV10": -0.66, "HSE06-D3(BJ)": -0.83, "rev-vdW-DF2": -0.66, "RPBE": 0.49, "ωB97M-V on a cluster": -0.8}, {"member": "hfac", "note": "Its own record lists a doubt.", "r²SCAN+rVV10": -0.86, "HSE06-D3(BJ)": -0.8, "rev-vdW-DF2": -0.74, "RPBE": 0.61}], "agreement": {"margin": 0.03, "all methods but RPBE and ωB97M-V on a cluster": {"on_each_member's_sign": {"agree": 3, "disagree": 0}, "on_each_pair's_order": {"agree": 0, "disagree": 1, "too_close_to_tell": 2}}, "all methods": {"on_each_member's_sign": {"agree": 0, "disagree": 3}, "on_each_pair's_order": {"agree": 0, "disagree": 2, "too_close_to_tell": 1}}, "HSE06-D3(BJ) against r²SCAN+rVV10": {"on_each_member's_sign": {"agree": 3, "disagree": 0}, "on_each_pair's_order": {"agree": 0, "disagree": 1, "too_close_to_tell": 2}, "mean_difference": -0.0933, "mean_absolute_difference_as_percent_of_the_mean_size": 18.2, "mean_absolute_difference_in_changes_between_members_as_percent_of_their_mean_size": 115.0}, "rev-vdW-DF2 against r²SCAN+rVV10": {"on_each_member's_sign": {"agree": 3, "disagree": 0}, "on_each_pair's_order": {"agree": 2, "disagree": 0, "too_close_to_tell": 1}, "mean_difference": 0.0433, "mean_absolute_difference_as_percent_of_the_mean_size": 5.9, "mean_absolute_difference_in_changes_between_members_as_percent_of_their_mean_size": 60.0}, "RPBE against r²SCAN+rVV10": {"on_each_member's_sign": {"agree": 0, "disagree": 3}, "on_each_pair's_order": {"agree": 0, "disagree": 2, "too_close_to_tell": 1}, "mean_difference": 1.25, "mean_absolute_difference_as_percent_of_the_mean_size": 170.9, "mean_absolute_difference_in_changes_between_members_as_percent_of_their_mean_size": 165.0}, "ωB97M-V on a cluster against r²SCAN+rVV10": {"on_each_member's_sign": {"agree": 2, "disagree": 0}, "on_each_pair's_order": {"agree": 0, "disagree": 0, "too_close_to_tell": 1}, "mean_difference": -0.135, "mean_absolute_difference_as_percent_of_the_mean_size": 20.1, "mean_absolute_difference_in_changes_between_members_as_percent_of_their_mean_size": null}}}, {"quantity": "the reaction energy, in eV", "methods_and_checks": [{"for": ["acac", "dmap"], "about": "Plane-wave PAW DFT on slabs in the DFT code, with no zero-point terms. A learned potential proposed the structures, r²SCAN+rVV10 converged them, and any other method is a single point on those. This sort of step hasn't been checked against measurements. Where 17 of our saddles' energies from the gas were set against experiments, mostly for small molecules on silicon and metals, r²SCAN+rVV10 was off by 0.38 eV on average (70% of their mean size), and too low in 16. On the same structures the error was 0.30 eV (55%) in rev-vdW-DF2, 0.28 eV (51%) in RPBE. RPBE has no dispersion term, so can put a state that dispersion binds, as it does a large adsorbed molecule, far too high. The methods' agreement is therefore also counted without it. A value “on a cluster” is a hybrid's on the slab, corrected to the named method on a cluster that is cut from it, and so isn't independent of that hybrid's."}, {"for": ["hfac"], "about": "Plane-wave PAW DFT on slabs in the DFT code, with no zero-point terms. A learned potential proposed the structures, r²SCAN+rVV10 converged them, and any other method is a single point on those. This sort of step hasn't been checked against measurements. Where 17 of our saddles' energies from the gas were set against experiments, mostly for small molecules on silicon and metals, r²SCAN+rVV10 was off by 0.38 eV on average (70% of their mean size), and too low in 16. On the same structures the error was 0.30 eV (55%) in rev-vdW-DF2, 0.28 eV (51%) in RPBE. RPBE has no dispersion term, so can put a state that dispersion binds, as it does a large adsorbed molecule, far too high. The methods' agreement is therefore also counted without it."}], "members": [{"member": "acac", "note": "Its own record lists a doubt. In RPBE another of its products lies lower. The program warned of one of its states in rev-vdW-DF2 and RPBE.", "r²SCAN+rVV10": 0.32, "HSE06-D3(BJ)": 0.22, "rev-vdW-DF2": 0.05, "RPBE": 0.66}, {"member": "dmap", "note": "Its own record lists a doubt. In RPBE another of its products lies lower.", "r²SCAN+rVV10": 0.07, "HSE06-D3(BJ)": -0.06, "rev-vdW-DF2": -0.13, "RPBE": 0.35}, {"member": "hfac", "note": "Its own record lists a doubt.", "r²SCAN+rVV10": 0.23, "HSE06-D3(BJ)": 0.21, "rev-vdW-DF2": 0.02, "RPBE": 0.51}], "agreement": {"margin": 0.03, "all methods but RPBE": {"on_each_member's_sign": {"agree": 1, "disagree": 1, "too_close_to_tell": 1}, "on_each_pair's_order": {"agree": 2, "disagree": 0, "too_close_to_tell": 1}}, "all methods": {"on_each_member's_sign": {"agree": 1, "disagree": 1, "too_close_to_tell": 1}, "on_each_pair's_order": {"agree": 2, "disagree": 0, "too_close_to_tell": 1}}, "HSE06-D3(BJ) against r²SCAN+rVV10": {"on_each_member's_sign": {"agree": 2, "disagree": 1}, "on_each_pair's_order": {"agree": 2, "disagree": 0, "too_close_to_tell": 1}, "mean_difference": -0.0833, "mean_absolute_difference_as_percent_of_the_mean_size": 40.3, "mean_absolute_difference_in_changes_between_members_as_percent_of_their_mean_size": 44.0}, "rev-vdW-DF2 against r²SCAN+rVV10": {"on_each_member's_sign": {"agree": 1, "disagree": 1, "too_close_to_tell": 1}, "on_each_pair's_order": {"agree": 2, "disagree": 0, "too_close_to_tell": 1}, "mean_difference": -0.227, "mean_absolute_difference_as_percent_of_the_mean_size": 109.7, "mean_absolute_difference_in_changes_between_members_as_percent_of_their_mean_size": 28.0}, "RPBE against r²SCAN+rVV10": {"on_each_member's_sign": {"agree": 3, "disagree": 0}, "on_each_pair's_order": {"agree": 3, "disagree": 0}, "mean_difference": 0.3, "mean_absolute_difference_as_percent_of_the_mean_size": 145.2, "mean_absolute_difference_in_changes_between_members_as_percent_of_their_mean_size": 24.0}}}]}